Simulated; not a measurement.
{"formula": "ZrAuIn", "space_group": "F-43m", "property": "band gap under pressure", "method": {"name": "r²SCAN, from cells of slightly less and more volume with the shape and atoms relaxed, at 0 K", "program": "dft", "known_error": "In our tests of r²SCAN on nine mostly stiff crystals without moments, the gap's dE/d ln V was on average 1.0 eV from the measured one and its dE/dP 7 meV per GPa, though a soft crystal's error per GPa can be many times that."}, "notes": ["The slopes leave out spin–orbit coupling, which can change them.", "The remaining notes are on the crystal's structure and ground state.", "In an intermetallic compound, boride, carbide or silicide of a transition metal, the gap in r²SCAN can be too wide as well as too narrow.", "With spin–orbit coupling a gap in r²SCAN is usually too narrow, so it needn't be nearer the real one than the gap without."], "caution": "Some of these results are doubtful; see the notes after them.", "structure": {"cell": {"a": 6.467}, "sites": [["Zr", "4a", 0, 0, 0], ["Au", "4c", 0.25, 0.25, 0.25], ["In", "4b", 0.5, 0.5, 0.5]], "relaxed_in": "r²SCAN", "starting_structure": "a calculated one from the Materials Project"}, "values": {"gap_slope_with_pressure_meV_per_GPa": 5.9, "gap_slope_with_log_volume_eV": -0.7, "least_direct_gap_slope_with_log_volume_eV": -0.47, "hydrostatic_bulk_modulus_GPa": 119}, "ground_state": {"method": "r²SCAN", "program": "dft", "energy_above_hull_meV_per_atom": 0, "band_gap_eV": 0.6, "band_gap_with_spin_orbit_eV": 0.48, "magnetic_order": "none"}, "notes_on_the_results": {"notes": ["With 2% less and more volume (steps of 0.02 in ln V), and the shape and atoms relaxed, the pressure changes by +2.49 and −2.26 GPa, which is a bulk modulus of 119 GPa.", "The r²SCAN gap changes by +14 meV when squeezed and by −14 meV when stretched, so dE/d ln V is −0.70 eV and dE/dP is 5.9 meV per GPa.", "The least direct gap changes by +9 meV when squeezed and by −10 meV when stretched, so its dE/d ln V is −0.47 eV and its dE/dP is 4.0 meV per GPa.", "A slope of under 1 eV in the volume is within the method's error, so even its sign is unsure."]}, "run_times": {"this_property": ["r²SCAN relaxation in a fixed cell, 3 runs (3 atoms, 8×8×8 k-mesh, 1 step): 6 to 8 s each on 4 vCPUs (AMD EPYC), summing to 22 s.", "r²SCAN single point with band energies, 3 runs (3 atoms, 7×7×7 k-mesh, bands at 32 k-points): 6 to 7 s each on 4 vCPUs (AMD EPYC), summing to 19 s.", "Together these used 2.7 vCPU-minutes."]}}